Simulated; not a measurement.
{"film": "amorphous In–Ga–Zn oxide (In:Ga:Zn = 1:4:1)", "defect": "an oxygen vacancy", "method": "Plane-wave PAW DFT in VASP 6.6.1, with the potentials In_d, Ga_d_GW, Zn, O and H, at 450 eV, in a periodic amorphous cell of about 72 metal atoms, made self-consistent at the one k-point (¼, ¼, ¼). Each run begins with a rough one in PBEsol, which in a charged cell gives a BRMIX warning, as it starts from neutral atoms. Every run is a single point at a structure that r²SCAN relaxed in our DFT code, in a cell that a learned potential had quenched. A defect's structure is a minimum from a search about one site. It needn't be the lowest there, nor its charge the stable one. The cell has one defect for about 100 O, and a uniform background cancels any charge. Its O are matched to the perfect film's by the least movement, which also names any vacant site, and a distance from the defect is from the nearest of that site and its H. r²SCAN and LAK are meta-GGAs, and HSE06 is a screened hybrid. A quadrupole coupling, as NMR sees it, is C_Q = eQV_zz/h, where V_zz is the largest principal value in size of the electric field gradient at the nucleus, with the atoms at rest and no spin. η is that tensor's asymmetry, from 0 to 1, and near 1 the sign of C_Q means little. Q is 2.85783 for ²H, −25.58 for ¹⁷O, 772 for ¹¹⁵In, 107 for ⁷¹Ga and 122 for ⁶⁷Zn, in mb (Pyykkö, Mol. Phys. 116, 1328, 2018), the last good to 8%. The cores are frozen, so their polarisation is left out. The atoms described are any H, any hydroxyl's O, the nearest metal to any H on metal and, where electrons are trapped, the nearby metal or pair of metals whose spheres gain most s electrons in r²SCAN. Beside an H, those must also match the metals that hold the electrons in our DFT code. If that leaves no O or no metal, the most changed one is added, which is that within 4 Å whose 1s level the defect moves most, up or down. In, Ga and Zn count as bonded to O within 2.65, 2.35 and 2.5 Å, and to H within 2.45, 2.2 and 2.25, and H to O within 1.3.", "film's_making": "The film is modelled by 8 cubic, periodic and stoichiometric cells of 174 atoms, with no surface and no hydrogen of their own. A learned potential cooled each from a melt, at 10 K/ps from 1,900 to 700 K, at no pressure. r²SCAN relaxed the cells to zero pressure, though a cube keeps a shear stress of about 1 GPa, and aged them: it put a vacancy (neutral, and +2) or a proton at each O, or a hydride beside each metal atom, relaxed, undid that and relaxed again, and kept any form that was over 0.04 eV lower with no O–O or metal–metal bond. A wider search can still find lower ones. A sputtered or ALD film isn't made so, and its structure may differ.", "known_errors": "Against PySCF's r²SCAN with all electrons in 11 small molecules, the gradients at In, Ga and Zn were on average 10 to 12% too small with the usual potentials, and 2 to 4% with semicore ones, which free the next s and p shells. With either they were about 4% too small at O, and 3% too large at H. In four cells of amorphous InGaZnO₄, semicore potentials raised In's by 10%, Ga's by 9% and Zn's by 4%. No value here is corrected for that. In five defects' cells with the usual potentials, a cutoff of 600 eV or four k-points moved an element's in r²SCAN by under 1% on average. No larger cell was tried, and no second code has repeated a film.", "lab_check": "Against seven measured couplings of Zn, Ga and O in crystalline oxides and hydroxides, r²SCAN's median miss was 20%, which misses our bar of 15%, LAK's 20% and HSE06's 18%. r²SCAN's were 20 to 26% too small at three Ga, 43% at the one Zn, and up to 17% too large at three O. With semicore potentials, which we tried afterwards, its median miss was 18%. We found none at In or H, or in a film.", "series": "Quadrupole couplings: oxygen vacancies in amorphous In–Ga–Zn oxide (In:Ga:Zn = 1:4:1)", "cell": {"name": "cell 2, site 131", "atoms_with_no_defect": "In12 Ga48 Zn12 O102", "side_Å": 12.82, "film's_density_g/cm³": 5.53}, "charge": "+2", "metals_about_the_vacant_site_in_the_perfect_film": "Ga3", "atoms_within_4_Å_of_the_defect_or_described_below,_by_their_numbers_in_this_cell,_xyz_in_Å": "the vacant site: 0.00 0.00 0.00; Ga 21: 0.49 1.73 -0.29; O 85: 1.05 0.76 1.42; O 90: -0.86 1.04 -1.42; O 158: 1.59 0.32 -1.30; Ga 50: 0.07 -0.58 -2.04; Ga 48: -1.76 -1.35 0.53; O 82: -1.33 -1.68 -1.23; O 81: -0.69 -2.10 1.78; In 0: 0.98 -1.13 2.41; O 77: 2.29 -1.65 0.82; O 95: -2.67 0.14 1.32; O 148: -0.35 2.86 0.94; Ga 17: 3.24 -0.37 -0.19; O 110: 1.00 -2.20 -2.28; Ga 29: 0.84 2.24 2.53; O 161: 1.56 2.99 -1.23; Ga 43: -2.36 1.63 -2.32; Ga 37: -2.38 1.44 2.61; Ga 42: 2.62 1.79 -2.17; O 135: -0.10 -0.38 -3.95", "about_this_form": ["The film doesn't go back once this defect is undone, so its changes include a lasting rearrangement."], "nuclei": [{"nucleus": "¹⁷O of atom 85", "is": "the most changed O within 4 Å", "neighbours_(and_how_many_O_each_metal_has)": "Ga at 1.86 Å (5 O), Ga at 2.05 Å (5 O), In at 2.13 Å (5 O)", "from_the_defect_Å": 1.92, "in_the_perfect_film": "Ga at 1.80 Å (4 O), In at 2.03 Å (5 O)", "moved_from_there_Å": 1.35, "in_the_perfect_film_in_r²SCAN": {"C_Q_MHz": 5.14, "η": 0.52}, "C_Q_MHz": {"r²SCAN": 4.55, "LAK": 4.21, "HSE06": 4.82}, "η": {"r²SCAN": 0.68, "LAK": 0.72, "HSE06": 0.65}}, {"nucleus": "⁷¹Ga of atom 50", "is": "the most changed metal within 4 Å", "neighbours": "O at 1.88, 1.92, 1.93, 1.95 and 1.97 Å; nearest metal Ga at 2.93 Å", "from_the_defect_Å": 2.12, "in_the_perfect_film": "O at 1.92, 1.93, 1.96, 2.01, 2.03 and 2.05 Å; nearest metal Ga at 2.80 Å", "moved_from_there_Å": 0.15, "in_the_perfect_film_in_r²SCAN": {"C_Q_MHz": 10.6, "η": 0.6}, "C_Q_MHz": {"r²SCAN": -14.6, "LAK": -14.6, "HSE06": -15.1}, "η": {"r²SCAN": 0.74, "LAK": 0.75, "HSE06": 0.74}}], "other_atoms_within_4_Å": {"columns": "the atom (and its neighbours), its distance from the defect in Å, C_Q in MHz in the perfect film in r²SCAN, the same here in r²SCAN, LAK and HSE06, and η here in r²SCAN", "rows": ["Ga 21 (5 O, was 4 O) 1.83 15.5 -13.0 -13.0 -13.4 0.84", "O 90 (Ga3) 1.96 4.99 5.50 5.16 5.69 0.58", "O 158 (Ga4, was Ga3) 2.08 4.11 -1.64 -1.57 -1.71 0.74", "Ga 48 (4 O, was 5 O) 2.28 -8.9 17.7 17.7 18.3 0.64", "O 82 (InGa2Zn) 2.47 -2.05 3.70 3.51 3.81 0.84", "O 81 (In2Ga) 2.84 5.24 5.84 5.38 6.11 0.07", "In 0 (5 O) 2.84 -266 -95 -94 -99 0.86", "O 77 (InGa2) 2.94 5.30 5.93 5.48 6.19 0.31", "O 95 (Ga3) 2.98 5.26 6.05 5.67 6.23 0.54", "O 148 (Ga3) 3.03 5.99 -4.95 -4.67 -5.13 0.54", "Ga 17 (5 O, was 4 O) 3.27 -27.5 -13.2 -13.5 -13.6 0.58", "O 110 (InGa2) 3.32 4.66 5.31 4.88 5.54 0.64", "Ga 29 (5 O, was 4 O) 3.49 14.1 15.1 15.3 15.6 0.84", "O 161 (InGa2) 3.59 6.49 5.33 5.06 5.53 0.24", "Ga 43 (4 O) 3.69 16.9 11.3 11.2 11.7 0.90", "Ga 37 (4 O, was 5 O) 3.82 -14.4 -14.0 -14.0 -14.6 0.58", "Ga 42 (5 O, was 4 O) 3.84 14.7 19.6 19.6 20.0 0.33", "O 135 (Ga3) 3.97 4.70 5.31 5.01 5.48 0.32"]}, "run_times": ["r²SCAN ground state, with core levels and field gradients, in VASP, 2 runs (173 to 174 atoms): 726 to 900 s each on 16 vCPUs (AMD EPYC).", "LAK ground state, with core levels and field gradients, in VASP (173 atoms): 810 s on 16 vCPUs (AMD EPYC).", "HSE06 ground state, with core levels and field gradients, in VASP (173 atoms): 6,882 s on 16 vCPUs (AMD EPYC)."]}